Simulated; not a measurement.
{"formula": "Cs2PbICl3", "space_group": "I4mm", "property": "spin–orbit splittings at the band edges", "method": {"name": "r²SCAN with spin–orbit coupling", "program": "dft", "known_error": "In our tests on 11 semiconductors with no atom heavier than tellurium, r²SCAN's split-off energies were typically 5% under the measured ones (in Carrier and Wei, arXiv:cond-mat/0403409), while its gaps are usually too narrow, and its spin splittings have had only one test against measurement (Sakano et al., arXiv:1205.3005)."}, "notes": ["The bands, and so the gap, were made self-consistent with spin–orbit coupling, with no atom moved.", "Coordinates of k are in the reciprocal axes of the conventional cell.", "The remaining notes are on the crystal's structure and ground state.", "Without spin–orbit coupling, the gap in r²SCAN+rVV10 of a halide of Tl or Pb is typically about 10% too narrow.", "With spin–orbit coupling a gap in r²SCAN+rVV10 is usually too narrow, so it needn't be nearer the real one than the gap without."], "structure": {"cell": {"a": 5.624, "c": 18.127}, "sites": [["Cs", "2a", 0, 0, 0], ["Cs", "2a", 0, 0, 0.2689], ["Pb", "2a", 0, 0, 0.6183], ["I", "2a", 0, 0, 0.7977], ["Cl", "2a", 0, 0, 0.464], ["Cl", "4b", 0, 0.5, 0.1254]], "relaxed_in": "r²SCAN+rVV10", "starting_structure": "a calculated one from the Open Quantum Materials Database"}, "values": {"r²SCAN_gap_without_the_coupling_eV": 2.89, "r²SCAN_gap_with_the_coupling_eV": 1.99, "valence_top_at": "near k = (0.49, 0.49, 0)", "conduction_bottom_at": "near k = (0.49, 0.49, 0)", "valence_spin_splitting_meV": 5, "valence_spin_splitting_coefficient_α_eV_Å": 0.28, "conduction_spin_splitting_meV": 4, "conduction_spin_splitting_coefficient_α_eV_Å": 0.22}, "ground_state": {"method": "r²SCAN+rVV10", "program": "dft", "energy_above_hull_meV_per_atom": 22, "magnetic_order": "none"}, "notes_on_the_results": {"notes": ["Without the coupling, the conduction edge at the zone-boundary point k = (0.5, 0.5, 0) has three levels within 1.04 eV. With it, the second pair of levels there lies 1.38 eV higher than the first, and the third 2.05 eV higher. The closest fit to one threefold level has a split-off energy of 1.55 eV. That doesn't count as a value, since levels so far apart may be unrelated, and fit by chance.", "Without the coupling, the valence edge isn't a threefold level that lies clear of the other bands, so it gets no split-off energy.", "Spins at the valence edge: the band's two branches lie 4.7 meV apart. The edge lies 0.008 Å⁻¹ from the zone-boundary point k = (0.5, 0.5, 0), where time reversal makes them meet, and 1.4 meV higher than the band there. Near that point they part by 2αk, with a linear coefficient α of 0.28 eV Å along [1 1 0], 0.24 along [1 −1 0], and next to nothing at right angles to both. The spins circle round the point at right angles to k, in Rashba's pattern. Their component along any one axis makes up at most 59% of their squared length, with each direction of k weighted by its splitting squared. The points that are equivalent to it, or nearly, have other axes, and over them all the share is 50%. Rashba's pattern makes up 99% of the spins' squared length, with the same weights.", "Spins at the conduction edge: the band's two branches lie 3.7 meV apart. The edge lies 0.008 Å⁻¹ from the zone-boundary point k = (0.5, 0.5, 0), where time reversal makes them meet, and under 1 meV lower than the band there. Near that point they part by 2αk, with a linear coefficient α of 0.22 eV Å across [0 0 1] and next to nothing along it. The spins mix Rashba's pattern with Dresselhaus's. Their component along any one axis makes up at most 86% of their squared length, with each direction of k weighted by its splitting squared. The points that are equivalent to it, or nearly, have other axes, and over them all the share is 50%. Rashba's pattern makes up 85% of the spins' squared length, with the same weights."]}, "run_times": {"this_property": ["r²SCAN single point, 2 runs (7 atoms): 8 s (32 k-points) and 13 s (147 k-points) on 4 vCPUs (Intel Xeon).", "r²SCAN single point with band energies, 2 runs (7 atoms, 32 k-points): 15 s (bands at 22 k-points) and 23 s (bands at 51 k-points) on 4 vCPUs (Intel Xeon).", "r²SCAN+SOC single point with band energies (7 atoms, 32 k-points, with a search for the band edges over many further k-points): 22 s on 16 vCPUs (Intel Xeon).", "Together these used 9.8 vCPU-minutes."]}}